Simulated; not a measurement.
{"fragment": "SiH2F2", "formula": "SiH2F2", "face": "C54-TiSi₂(111)", "about": "Part of a network of reactions for the thermal atomic layer deposition of TiSi2 on itself. The slab was cut from the crystal at rev-vdW-DF2's lattice (a = 4.805, b = 8.267, c = 8.541 Å), and is 6.9 Å thick, with its lowest 42% of atoms held and Si outermost. In rev-vdW-DF2 it had the lowest surface energy of 26 endings of 9 low-index faces that aren't polar, each in its smallest cell, at chemical potentials midway between those of the film's equilibria with its two neighbouring solids. In rev-vdW-DF2's tests of this slab with Cl, CO and an adatom, a finer k-mesh than the energies' moved an energy of adsorption by up to 0.01 eV (1.1%), a wider cell (where the site was the same) by 0.006 eV (0.5%), and more held layers by 0.04 eV (3.5%), where the percentages are of those energies' mean size. The film is taken to be this form of the crystal, though it may grow in another, or be amorphous.", "method": "Plane-wave PAW DFT. rev-vdW-DF2 made the structures and vibrations, from starts that learned potentials proposed, and r²SCAN+rVV10, optB88-vdW and RPBE are single points on those structures. optB88-vdW is close kin to rev-vdW-DF2, so their agreement shows little, and RPBE has no dispersion, so it binds large fragments too weakly. A star marks what is adsorbed. Each fragment is alone in its cell on a clean face, where a film that grows is crowded and rough. Energies are electronic, with no zero-point energy unless they say so. The slab is Ti24Si48, with its lowest 30 atoms held, in a cell of 1.36 nm² by 25 Å, with a dipole correction. Its k-mesh is 2×2 shifted for structures and 3×3 for energies, which are extrapolated from a Gaussian smearing of 0.2 eV. Each energy had a search for lower electronic states. rev-vdW-DF2's also tested for a magnet, and the other methods have spin only where it found one. Free molecules and solids were relaxed in rev-vdW-DF2 too, in cells and meshes of their own, and each method has one cutoff for them and the slab. Atoms count as bonded within 1.22 times the sum of their covalent radii plus 0.1 Å, and hollows of different stacking aren't told apart. Wavenumbers are with the slab held still, so by the reduced mass the stretch of a bond to one of its atoms is too low, by up to about half where that atom is much the lighter.", "search": "The learned potential PET-MAD relaxed 112 starts, which were made by bringing the free molecule down onto the face, so a form that lies behind a barrier isn't among them. It then tried 64 changes to the lowest. Another learned potential relaxed 144 more starts. DFT relaxed 5 of the proposed structures.", "known_errors": ["Against 9 binding energies of H, O and small molecules on Ru, Rh and Ir, derived from measurements, the mean absolute error was 0.33 eV (29% of the mean size) in rev-vdW-DF2, 0.49 (43%) in r²SCAN+rVV10, 0.33 (29%) in optB88-vdW and 0.29 (25%) in RPBE. In rev-vdW-DF2, all of them were too strong. RPBE's error is mostly that of NH₃ and two alkanes, which it binds too weakly or not at all. In rev-vdW-DF2, 7 differences between them of over 0.2 eV (0.61 on average) were 25% off, and 100% had the right sign. So rev-vdW-DF2 missed our pass mark (0.2 eV and 25%, with differences under 50% off and 85% right in sign). Trends between faces are barely tested. No measured case had a halogen, a precursor or a large ligand, or was on Mo or a compound.", "A random 75 early fragments were searched again, about three times as hard and from another seed. In rev-vdW-DF2 that found a state over 0.1 eV lower (3% of a mean formation energy) in 6 of them, by at most 0.8 eV. The larger ones among them had had about 50 to 65 starts on PET-MAD, where later ones have 112."], "adsorption_energy_eV": {"reaction": "SiH2F2(g) → SiH2F2*", "rev-vdW-DF2": -0.39, "r²SCAN+rVV10": -0.45, "optB88-vdW": -0.33, "RPBE": 0.18, "range": "0.63 eV, 187% of their mean size (0.12 eV without RPBE)", "signs": "differ, but only by RPBE's"}, "formation_energy_eV": {"reaction": "2 HF(g) + SiH4(g) → SiH2F2* + 2 H2(g)", "rev-vdW-DF2": -2.87, "r²SCAN+rVV10": -3.06, "optB88-vdW": -2.92, "RPBE": -2.04, "range": "1.02 eV, 37% of their mean size (0.19 eV without RPBE)", "signs": "agree"}, "desorption": {"about": "Whole, by detailed balance with an ideal gas, assuming that every collision sticks with no barrier, on 15 sites a nm². It may react sooner. The adsorbate's atoms vibrate harmonically on a rigid slab, with imaginary modes and those under 50 cm⁻¹ raised to that, which understates the entropy of what is loosely bound.", "°C": [200, 300, 400], "rev-vdW-DF2_zero_point_change_on_adsorbing_eV": -0.05, "free_energy_of_adsorption_at_10_Pa_eV": {"rev-vdW-DF2": [0.75, 0.99, 1.22], "r²SCAN+rVV10": [0.69, 0.93, 1.16], "optB88-vdW": [0.81, 1.05, 1.29]}, "log10_rate_constant_per_s": {"rev-vdW-DF2": [12.0, 12.6, 13.1], "r²SCAN+rVV10": [11.3, 12.1, 12.6], "optB88-vdW": [12.7, 13.2, 13.5], "range": [1.4, 1.1, 0.9]}, "unbound_at_this_structure_or_too_weakly_bound_for_a_rate_in": ["RPBE"]}, "in_rev-vdW-DF2": {"bonded": "Si to 1 Si and 1 Ti; H to 1 Si and 1 Ti", "bonds_to_the_slab_Å": {"Si2–Ti(s)": [2.69], "Si2–Si(s)": [2.82], "H4–Si(s)": [1.82], "H4–Ti(s)": [1.83]}, "own_bonds_Å": {"F1–Si2": 1.62, "Si2–H3": 1.5, "Si2–H4": 1.88, "Si2–F5": 1.63}, "bader_charge_e": -0.58, "bader_charges_e": {"F1": -0.86, "Si2": 2.25, "H3": -0.64, "H4": -0.46, "F5": -0.86}, "work_function_eV": {"clean": 4.68, "with_it": 5.11}, "d_band_centre_of_the_bonded_atoms_when_clean_eV": 1.13, "largest_move_of_a_slab_atom_Å": 0.09, "wavenumbers_cm-1": "47 60 66 128 158 282 314 597 638 758 763 809 818 1450 2110", "poses_and_their_eV_above_it_on_the_structures_mesh": [["Si to 1 Si and 1 Ti; H to 1 Si and 1 Ti", 0.0], ["Si to 1 Si and 1 Ti; H to 1 Ti", 0.1], ["no bond to the slab", 0.16], ["no bond to the slab", 0.18]], "structure_Å": "F1 0.00 0.00 2.52; Si2 -0.05 1.43 1.75; H3 -1.29 2.11 2.22; H4 1.23 0.85 0.51; F5 1.13 2.26 2.52; Ti(s) 0.28 1.47 -0.92; Si(s) -1.42 -0.23 -0.06; Si(s) 2.21 -0.07 -0.72"}, "doubts": ["Some of these results are doubtful; see the notes after them."], "notes_on_the_results": {"doubts": ["In DFT 1 of its 5 starts didn't stay whole, and the lowest of those became SiHF2* + H*, so this minimum may be a high and short-lived one, whose energy is no guide to how strongly the face binds it."]}, "run_times": ["a search for a fragment's poses with the learned potential PET-MAD (77 atoms): 720 s on 16 vCPUs (AMD EPYC).", "relaxations with a learned potential, and not DFT (77 atoms): 20 s on one shared H100.", "rev-vdW-DF2 relaxation of a slab, 6 runs (72 to 77 atoms): 25 to 204 s each on 16 vCPUs (AMD EPYC).", "rev-vdW-DF2 single point on a slab, with a search for lower electronic states, 3 runs (72 to 77 atoms): 14 to 308 s each on 16 vCPUs (AMD EPYC).", "r²SCAN+rVV10 single point on a slab, with a search for lower electronic states, 2 runs (72 to 77 atoms): 85 to 159 s each on 16 vCPUs (AMD EPYC).", "optB88-vdW single point on a slab, with a search for lower electronic states, 2 runs (72 to 77 atoms): 27 to 45 s each on 16 vCPUs (AMD EPYC).", "RPBE single point on a slab, with a search for lower electronic states, 2 runs (72 to 77 atoms): 19 to 29 s each on 16 vCPUs (AMD EPYC).", "rev-vdW-DF2 force constants of an adsorbate by finite differences in the DFT code (77 atoms): 396 s on 16 vCPUs (AMD EPYC)."]}